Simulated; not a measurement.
{"step": "Ni(iPr-dad)* → Ni(CH3CH(CH3)NCHCNCH(CH3)CH3)* + H*", "abbreviations": {"iPr-dad": "1,4-diisopropyl-1,4-diazabutadiene, C8H16N2"}, "face": "NiSi₂(111)", "about": "Part of a network of reactions for the thermal atomic layer deposition of NiSi2 on itself. The slab was cut from the crystal at rev-vdW-DF2's lattice (a = 5.437 Å), and is 10.9 Å thick, with its lowest 50% of atoms held and Si outermost. In rev-vdW-DF2 it had the lowest surface energy of 18 endings of 9 low-index faces that aren't polar, each in its smallest cell, at chemical potentials midway between those of the film's equilibria with its two neighbouring solids. In rev-vdW-DF2's tests of this slab with Cl, CO and an adatom, a finer k-mesh than the energies' moved an energy of adsorption by up to 0.02 eV (2.5%), a wider cell (where the site was the same) by 0.009 eV (1.1%), and more held layers by 0.01 eV (1.2%), where the percentages are of those energies' mean size.", "method": "Plane-wave PAW DFT in our DFT code. rev-vdW-DF2 made the structures and vibrations, from starts that learned potentials proposed, and r²SCAN+rVV10, optB88-vdW and RPBE are single points on those structures. optB88-vdW is close kin to rev-vdW-DF2, so their agreement shows little, and RPBE has no dispersion, so it binds large fragments too weakly. A star marks what is adsorbed. Each fragment is alone in its cell on a clean face, where a film that grows is crowded and rough. Energies are electronic, with no zero-point energy unless they say so. The slab is Ni48Si96, with its lowest 72 atoms held, in a cell of 1.54 nm² by 30 Å, with a dipole correction. Its k-mesh is 2×2 shifted for structures and 2×2 shifted for energies, which are extrapolated from a Gaussian smearing of 0.2 eV. Each energy had a search for lower electronic states. rev-vdW-DF2's also tested for a magnet, and the other methods have spin only where it found one. Wavenumbers are with the slab held still, so by the reduced mass the stretch of a bond to one of its atoms is too low, by up to about half where that atom is much the lighter. Reactants and products are each at their lowest found, and apart, from runs that aren't among those timed here. Atoms count as bonded within 1.22 times the sum of their covalent radii plus 0.1 Å, and hollows of different stacking aren't told apart.", "search": "The learned potential PET-MAD began 18 scans and 40 guesses with the bonds half made, and refined the lowest, which it also tried at 24 other places. Another learned potential climbed from 32 copies of the lowest tops. DFT tried 4 of the lowest paths, and a lower one may exist. Moves between sites and conformers are taken to be faster than the step. One calculator jumped between all these structures, which is the likely cause of any warning on its trajectory's energy.", "known_errors": ["Against 15 barriers of small molecules on Ru, Rh, Ir and NiAl, derived from measurements (three are those of functionals that match molecular beams, one of them RPBE), the mean absolute error was 0.41 eV (46% of the mean size) in rev-vdW-DF2, 0.50 (55%) in r²SCAN+rVV10, 0.35 (39%) in optB88-vdW and 0.16 (18%) in RPBE. On average rev-vdW-DF2 put the 7 from the gas 0.56 eV (77%) too low, the 5 splittings on the surface 0.29 eV (31%) too low and the 3 recombinations 0.28 eV (22%) too high. In rev-vdW-DF2, 29 differences between them of over 0.2 eV (0.87 on average) were 58% off, and 86% had the right sign. So rev-vdW-DF2 missed our pass mark (0.2 eV and 25%, with differences under 50% off and 85% right in sign). RPBE met it. Trends between faces are barely tested. No measured case had a halogen, a precursor or a large ligand, or was on Mo or a silicide.", "In all 26 whole reactions that were checked against tabulated enthalpies (of metal halides, carbonyls and RuO₄), all four methods put the way from the gaseous precursor to the film too far uphill, by a mean 1.6 to 1.9 eV a molecule (47% to 57% of the mean size). Their spread doesn't show this error, and how it's shared among the steps is unknown.", "A random 162 steps were searched again on PET-MAD alone, about three times as hard and from another seed. In rev-vdW-DF2 its top was over 0.1 eV lower (about 14% of a typical barrier) in 24, and that much higher in 11. Only 10 of the lower ones were converged saddles that lead to the products, and those were at most 0.5 eV lower.", "As a test of the program alone, VASP made r²SCAN+rVV10 single points on the same structures for 1099 steps of smaller fragments without spin. Its barriers differed from our DFT code's by a mean 0.004 eV (0.6% of their mean size), and by at most 0.03."], "outcome": "The top is a saddle that was converged on DFT's forces, with a negative curvature along its mode. DFT relaxations from its two sides gave the structures before and after it. Those could stop at 0.05 eV/Å, so either may be a shelf and no true minimum.", "top_above_the_reactants_eV": {"rev-vdW-DF2": 1.09, "r²SCAN+rVV10": 1.25, "optB88-vdW": 1.1, "RPBE": 0.71, "range": "0.54 eV, 52% of their mean size (0.16 eV without RPBE)"}, "reaction_energy_eV": {"rev-vdW-DF2": 0.43, "r²SCAN+rVV10": 0.5, "optB88-vdW": 0.38, "RPBE": 0.07, "range": "0.43 eV, 125% of their mean size (0.12 eV without RPBE)", "signs": "agree"}, "rates": {"about": "By transition-state theory, at kT/h over the highest in free energy of the top and the two sides, with no tunnelling, diffusion or count of equivalent paths. Where two fragments meet, a constant is per site, and is to be multiplied by both coverages. The adsorbate's atoms vibrate harmonically on a rigid slab, with imaginary modes and those under 50 cm⁻¹ raised to that, which understates the entropy of what is loosely bound.", "°C": [200, 300, 400], "forward": {"rev-vdW-DF2_zero_point_change_to_the_top_eV": -0.18, "rev-vdW-DF2_prefactor_over_the_top_at_300_°C_per_s": "2.9e+13", "log10_rate_constant_per_s": {"rev-vdW-DF2": [3.7, 5.5, 6.7], "r²SCAN+rVV10": [2.1, 4.1, 5.6], "optB88-vdW": [3.6, 5.4, 6.7], "RPBE": [7.8, 8.9, 9.6], "range": [5.7, 4.8, 4.0], "range_without_RPBE": [1.6, 1.4, 1.1]}}, "backward": {"rev-vdW-DF2_zero_point_change_to_the_top_eV": -0.05, "rev-vdW-DF2_prefactor_over_the_top_at_300_°C_per_s": "7.0e+12", "log10_rate_constant_per_s": {"rev-vdW-DF2": [6.3, 7.5, 8.3], "r²SCAN+rVV10": [5.4, 6.7, 7.7], "optB88-vdW": [5.7, 7.0, 7.9], "RPBE": [6.6, 7.7, 8.5], "range": [1.2, 1.0, 0.8], "range_without_RPBE": [0.9, 0.8, 0.6]}}}, "in_rev-vdW-DF2": {"apart": {"Ni(iPr-dad)*": "Ni to 2 Ni and 4 Si; N to 1 Si (×2)", "Ni(CH3CH(CH3)NCHCNCH(CH3)CH3)*": "Ni to 3 Ni and 4 Si; N to 1 Si; C to 1 Si", "H*": "H to 1 Si"}, "along_the_path": {"before": {"eV_against_the_top_on_the_structures_mesh": -0.38, "parting_C15–H16_Å": 1.12, "bonded": "Ni to 3 Ni and 4 Si; C to 1 Si; N to 1 Si"}, "top": {"eV_against_the_top_on_the_structures_mesh": 0.0, "parting_C15–H16_Å": 1.55, "bonded": "Ni to 3 Ni and 4 Si; C to 1 Si; H to 1 Si; N to 1 Si"}, "after": {"eV_against_the_top_on_the_structures_mesh": -0.6, "parting_C15–H16_Å": 2.92, "bonded": "Ni to 3 Ni and 4 Si; C to 1 Si; H to 1 Si; N to 1 Si"}}, "at_the_top": {"bonds_to_the_slab_Å": {"Ni1–Si(s)": [2.29, 2.32, 2.32, 2.42], "Ni1–Ni(s)": [2.61, 2.63, 2.74], "C15–Si(s)": [1.97], "H16–Si(s)": [1.7], "N17–Si(s)": [1.85]}, "own_bonds_Å": {"C2–C6": 1.53, "C6–C8": 1.53, "Ni1–N12": 1.98, "C6–N12": 1.49, "N12–C13": 1.32, "C13–C15": 1.45, "C15–N17": 1.39, "N17–C18": 1.48, "C18–C20": 1.53, "C18–C24": 1.53}, "bader_charge_e": -1.47, "bader_charges_e": {"Ni1": -0.02, "C2": 0.02, "C6": 0.33, "C8": 0.03, "N12": -1.06, "C13": 0.56, "C15": -0.16, "N17": -1.34, "C18": 0.34, "C20": 0.02, "C24": 0.03}, "work_function_eV": {"clean": 4.74, "with_it": 3.82}, "d_band_centre_of_the_bonded_atoms_when_clean_eV": -2.66, "largest_move_of_a_slab_atom_Å": 0.31, "wavenumbers_cm-1": "933i 43 52 55 82 89 113 139 161 172 177 181 196 202 211 229 233 251 309 335 373 393 424 445 462 482 544 609 721 801 821 868 901 903 906 914 924 925 955 1089 1095 1106 1107 1123 1143 1150 1167 1222 1276 1305 1312 1346 1348 1353 1366 1369 1378 1430 1432 1433 1434 1442 1445 1451 1454 1468 2883 2936 2941 2943 2949 2956 3002 3007 3009 3010 3013 3014 3018 3022 3025", "structure_Å": "Ni1 0.00 0.00 0.68; C2 0.65 -1.95 3.97; H3 1.48 -1.94 4.69; H4 0.96 -2.52 3.08; H5 -0.21 -2.46 4.43; C6 0.29 -0.51 3.57; H7 1.19 -0.04 3.15; C8 -0.18 0.33 4.76; H9 -0.46 1.35 4.42; H10 0.62 0.42 5.50; H11 -1.06 -0.12 5.25; N12 -0.71 -0.48 2.46; C13 -1.89 -1.00 2.71; H14 -2.10 -1.39 3.71; C15 -2.87 -1.16 1.64; H16 -2.26 -2.53 1.25; N17 -4.22 -1.43 1.74; C18 -4.91 -1.84 2.99; H19 -5.95 -2.04 2.67; C20 -4.36 -3.15 3.57; H21 -5.01 -3.48 4.40; H22 -4.35 -3.93 2.81; H23 -3.34 -3.04 3.98; C24 -4.96 -0.68 4.00; H25 -5.57 -0.97 4.86; H26 -3.96 -0.42 4.37; H27 -5.40 0.21 3.53; Si(s) 0.19 0.13 -1.60; Ni(s) 2.38 0.11 -0.68; Ni(s) -0.98 2.00 -0.71; Ni(s) -0.89 -1.82 -0.97; Si(s) 1.23 2.01 0.12; Si(s) -2.24 -0.12 0.09; Si(s) 1.25 -1.84 0.00; Si(s) -2.06 -3.65 -0.02; Si(s) -5.15 -1.71 0.16"}}, "notes": ["Whatever has over nine atoms other than H is in a wider cell than the rest. Each energy is taken against its own cell's clean slab."], "run_times": ["a search for a fragment's poses with the learned potential PET-MAD (171 atoms): 1,567 s on 16 vCPUs (AMD EPYC).", "a search for a step's saddles with the learned potential PET-MAD (171 atoms): 6,450 s on 16 vCPUs (Intel Xeon).", "rev-vdW-DF2 search for a saddle and its ends in our DFT code, with the learned potential PET-MAD choosing the steps, 2 runs (171 atoms): 1,091 to 1,781 s each on 16 vCPUs (AMD EPYC).", "rev-vdW-DF2 relaxation of a slab in our DFT code (144 atoms): 56 s on 16 vCPUs (AMD EPYC).", "rev-vdW-DF2 single point on a slab in our DFT code, with a search for lower electronic states, 3 runs (144 to 171 atoms): 43 to 548 s each on 16 vCPUs (AMD EPYC).", "r²SCAN+rVV10 single point on a slab in our DFT code, with a search for lower electronic states, 2 runs (144 to 171 atoms): 229 to 510 s each on 16 vCPUs (AMD EPYC).", "optB88-vdW single point on a slab in our DFT code, with a search for lower electronic states, 2 runs (144 to 171 atoms): 49 to 94 s each on 16 vCPUs (AMD EPYC, Intel Xeon).", "RPBE single point on a slab in our DFT code, with a search for lower electronic states, 2 runs (144 to 171 atoms): 35 to 52 s each on 16 vCPUs (AMD EPYC).", "searches for saddles and their ends with a learned potential, and not DFT (171 atoms): 23 s on one shared H100.", "rev-vdW-DF2 force constants of an adsorbate by finite differences in our DFT code, 5 runs (171 atoms): 879 to 2,687 s each on 16 vCPUs (AMD EPYC, Intel Xeon)."]}